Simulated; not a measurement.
{"material": "amorphous SiO₂/largely crystalline HfO₂ with an oxide layer of 75% Pb and 25% Sm", "family": "dipole layers between amorphous silica and largely crystalline hafnia", "design": {"dopant": "Pb", "codopant": "Sm", "share": 25}, "added_cations_1e14_per_cm2": {"Pb": 5.44, "Sm": 1.81}, "method": "Learned potentials made this structure. NEP89 quenched the two films, and PET-MAD relaxed them, and then, with every mass set to 25 u, melted the middle of the stack at 5000 K, held it at 3200 K for 4.5 ps, cooled it to 1400 K in 9 ps and then to 100 K, and relaxed it. r²SCAN in our DFT code at 500 eV (PAW, Γ point, dipole correction) then relaxed it for up to 12 steps, towards 0.12 eV/Å. Atoms tagged 0 stayed where the potentials put them, and those tagged 2 moved as one body. The undoped stacks' and crystalline oxides' values were calculated beforehand in our DFT code, with the same PAW files. A threshold shift is the vacuum step of a blank, which is the same stack with a layer of HfO₂, less this stack's. The learned potential is poor for open 4f shells, so it melted Y in place of Sm, and only the DFT relaxation tells the two apart. There Sm is trivalent, with its 4f electrons held in the core, so their levels are left out of the gap.", "check_against_measurements": "This method missed its check: for six elements, differences between mean shifts were 0.32 V off, where 0.25 was allowed and predicting no change gives 0.44. That supports a large change's direction, and not its size. The other quantities are unchecked. No measured shift was compared for Pb. No measured shift was compared for Sm.", "limits": "There is no silicon channel, gate metal or fixed charge, and the layer was put at the interface by hand. The potentials have no explicit long-range electrostatics. PET-MAD's energies favour large dipoles more than r²SCAN's do, so it probably exaggerates differences between layers. The slab's free faces can set its gap. The melt's height is fixed by an assumed volume for each oxide, which the added thickness mostly repeats.", "note": "This is one small glass. Its step scatters from glass to glass by 0.6 to 1.2 V, depending on the layer, so only the mean of many is a prediction. A state's shares are as our DFT code divides it among the atoms, and another division would give other shares.", "caution": "Some of these results are doubtful; see the notes after them.", "zero_of_the_shifts": "The blank only adds HfO₂ to HfO₂, which should shift nothing, yet its vacuum step lies 0.26 ± 0.05 V from that of the stack with no layer, for an unknown cause. So the zero of these shifts is unsure by about that much, and those from the blank were mostly more negative than the measured ones.", "threshold_shift_of_all_cells_V": {"mean": -0.701, "standard_error": 0.072, "cells": 126, "mean_from_the_stack_with_no_layer": -0.436}, "r2SCAN": {"vacuum_step_hafnia_less_silica_eV": -1.404, "slab_gap_eV": 3.284, "highest_filled_state_shares": {"O": 0.76, "Si": 0.02, "Hf": 0.02, "Sm": 0.01, "Pb": 0.2}, "lowest_empty_state_shares": {"O": 0.39, "Si": 0.0, "Hf": 0.1, "Sm": 0.0, "Pb": 0.51}, "threshold_shift_V": 0.128, "largest_force_left_eV_per_angstrom": 0.116, "dopants": {"Pb": {"effective_coordination_number": 3.58, "oxygen_bond_angstrom": 2.358, "share_of_its_oxygens_on_Si": 0.42, "share_of_its_oxygens_on_Hf": 0.63}, "Sm": {"effective_coordination_number": 5.55, "oxygen_bond_angstrom": 2.321, "share_of_its_oxygens_on_Si": 0.44, "share_of_its_oxygens_on_Hf": 0.44}}, "Si_O_Si_bridges": 42, "oxygens_on_one_Si": 12, "O_O_bonds": 0}, "structure_from_the_learned_potentials": {"cell_angstrom": [10.5, 10.5, 30.0], "elements": "O O O O O O Si O Si Si Si O O O O O Si Si Si O O O O O O Si Si Si O O O Si O O O O Si O O O O Si O O O O Si Si O O Si Si O O Si O O O O O Si Si Si Si O O O Si O O O Si O O Hf O O Hf Hf Hf O O O Hf O O O O Hf O O O Hf O O Hf O O O O Hf O Hf O O Hf O O O O O O Hf Hf Hf O Hf Hf O O O Hf Hf O Hf O O O Hf O Hf O O O O O O O O Hf Hf O O Hf Sm O Pb Pb Sm O Pb O O Pb Pb O Pb O O O O", "tags": "01000110010010111010110110011101111010000110111101110000110000011010101022221112112112212212212122211122122221112211111112221112121121212122221111111111111111111", "positions_angstrom": [[2.609, 7.785, 8.438], [7.933, 3.241, 11.144], [5.663, 5.964, 8.655], [4.306, 8.141, 6.49], [8.296, 1.01, 6.326], [7.813, 8.461, 12.285], [5.752, 1.3, 13.574], [8.242, 5.737, 7.65], [5.286, 4.387, 8.589], [9.435, 2.626, 11.359], [10.488, 8.053, 6.604], [6.395, 3.799, 7.58], [2.093, 2.178, 9.657], [2.153, 3.563, 5.87], [5.531, 3.754, 10.058], [1.081, 9.762, 9.69], [1.918, 5.908, 11.135], [8.825, 5.439, 6.164], [1.255, 8.193, 9.278], [3.838, 4.085, 7.927], [4.515, 1.178, 10.171], [7.61, 5.649, 14.263], [0.274, 1.742, 6.16], [5.883, 2.322, 12.328], [5.638, 3.296, 16.994], [6.728, 1.001, 6.657], [0.624, 3.317, 6.404], [3.215, 10.311, 13.102], [7.496, 7.24, 9.955], [9.136, 9.226, 10.076], [6.477, 1.127, 8.285], [5.647, 0.288, 9.423], [9.887, 2.808, 12.908], [6.652, 9.932, 10.387], [6.085, 4.931, 12.295], [6.797, 8.0, 7.674], [1.192, 3.541, 9.458], [1.538, 8.068, 6.086], [9.853, 0.628, 8.354], [2.889, 5.972, 6.415], [6.051, 10.086, 6.233], [6.113, 5.805, 13.676], [9.734, 1.076, 10.925], [4.785, 4.361, 5.51], [2.968, 2.78, 12.02], [1.978, 4.893, 9.857], [3.088, 1.658, 10.873], [10.101, 10.47, 9.797], [9.567, 6.902, 5.866], [10.39, 3.496, 10.405], [3.376, 1.722, 15.353], [7.76, 8.714, 10.724], [9.976, 4.324, 5.834], [4.895, 9.647, 8.554], [7.15, 6.618, 8.467], [6.222, 2.207, 5.673], [3.38, 6.141, 11.734], [1.257, 7.326, 10.626], [7.487, 4.775, 5.401], [0.604, 3.731, 7.958], [3.409, 4.463, 6.393], [5.507, 8.925, 7.236], [6.265, 3.812, 5.959], [6.36, 3.573, 11.446], [4.996, 5.418, 14.857], [0.049, 7.833, 8.256], [7.148, 0.814, 14.157], [2.859, 7.511, 6.854], [0.944, 5.328, 12.284], [9.984, 9.557, 6.255], [4.81, 2.056, 14.684], [9.77, 0.587, 6.747], [8.853, 3.602, 22.585], [1.86, 8.853, 22.592], [7.104, 10.266, 23.07], [3.604, 1.207, 24.599], [1.661, 7.123, 20.039], [7.419, 6.073, 19.248], [5.42, 9.271, 20.317], [5.355, 2.354, 24.173], [0.159, 4.649, 20.988], [6.794, 7.9, 19.869], [3.609, 8.898, 24.55], [0.308, 8.62, 17.064], [2.112, 6.119, 14.741], [1.857, 6.131, 22.782], [7.106, 6.457, 24.595], [6.496, 2.447, 19.575], [7.105, 5.016, 23.069], [1.856, 3.603, 22.588], [10.464, 4.547, 15.018], [5.358, 3.6, 22.586], [3.605, 10.266, 23.074], [7.112, 4.788, 20.911], [8.855, 8.851, 22.589], [5.147, 1.822, 18.193], [0.107, 6.457, 24.597], [5.354, 0.879, 22.785], [7.106, 1.208, 24.595], [1.774, 4.725, 18.767], [3.593, 7.421, 14.769], [3.591, 4.91, 20.931], [8.854, 2.354, 24.17], [3.607, 3.649, 24.544], [9.832, 8.705, 15.426], [1.858, 7.602, 24.175], [1.856, 0.881, 22.784], [0.105, 1.209, 24.597], [3.607, 6.455, 24.595], [5.251, 10.316, 18.587], [3.564, 5.876, 17.232], [3.937, 2.658, 19.461], [0.106, 10.268, 23.073], [3.606, 5.016, 23.069], [8.771, 9.032, 20.261], [3.571, 10.051, 20.952], [5.33, 3.819, 20.507], [5.44, 5.226, 16.815], [3.969, 8.07, 19.17], [4.788, 8.277, 16.161], [2.45, 3.04, 15.502], [5.356, 7.603, 24.171], [1.856, 2.354, 24.173], [0.105, 8.899, 24.548], [3.314, 6.084, 19.254], [5.339, 5.339, 19.093], [3.695, 0.922, 16.778], [8.856, 0.878, 22.782], [1.881, 9.083, 20.364], [5.354, 8.851, 22.586], [3.657, 9.317, 17.399], [7.153, 10.208, 20.903], [5.356, 6.128, 22.78], [7.064, 6.162, 17.319], [7.103, 8.9, 24.545], [8.953, 4.734, 18.824], [7.106, 3.65, 24.547], [0.1, 9.888, 20.905], [0.103, 3.65, 24.544], [0.105, 5.018, 23.07], [8.856, 7.603, 24.174], [8.856, 6.13, 22.783], [9.144, 7.071, 20.064], [0.072, 5.82, 19.395], [1.463, 3.569, 13.388], [0.358, 6.675, 17.469], [8.734, 2.943, 20.324], [1.741, 2.928, 20.39], [1.583, 4.965, 16.467], [1.807, 9.628, 18.441], [10.267, 6.681, 13.912], [4.842, 0.016, 13.088], [5.43, 7.288, 13.426], [8.514, 3.538, 14.748], [4.628, 7.828, 11.371], [2.586, 0.696, 14.333], [7.516, 9.044, 14.462], [2.623, 0.271, 11.666], [9.428, 9.298, 18.446], [3.027, 8.718, 13.31], [2.26, 8.55, 16.135]]}, "structure_after_r2SCAN": {"cell_angstrom": [10.5, 10.5, 30.0], "elements": "O O O O O O Si O Si Si Si O O O O O Si Si Si O O O O O O Si Si Si O O O Si O O O O Si O O O O Si O O O O Si Si O O Si Si O O Si O O O O O Si Si Si Si O O O Si O O O Si O O Hf O O Hf Hf Hf O O O Hf O O O O Hf O O O Hf O O Hf O O O O Hf O Hf O O Hf O O O O O O Hf Hf Hf O Hf Hf O O O Hf Hf O Hf O O O Hf O Hf O O O O O O O O Hf Hf O O Hf Sm O Pb Pb Sm O Pb O O Pb Pb O Pb O O O O", "tags": "01000110010010111010110110011101111010000110111101110000110000011010101022221112112112212212212122211122122221112211111112221112121121212122221111111111111111111", "positions_angstrom": [[2.609, 7.785, 8.438], [7.947, 3.073, 11.044], [5.663, 5.964, 8.655], [4.306, 8.141, 6.49], [8.296, 1.01, 6.326], [7.896, 8.451, 12.288], [5.706, 1.233, 13.549], [8.242, 5.737, 7.65], [5.286, 4.387, 8.589], [9.463, 2.551, 11.355], [10.488, 8.053, 6.604], [6.395, 3.799, 7.58], [2.108, 2.112, 9.602], [2.153, 3.563, 5.87], [5.537, 3.704, 10.031], [1.092, 9.752, 9.665], [1.9, 5.87, 11.081], [8.825, 5.439, 6.164], [1.26, 8.189, 9.264], [3.838, 4.085, 7.927], [4.553, 1.145, 10.159], [7.872, 5.757, 13.996], [0.274, 1.742, 6.16], [5.904, 2.285, 12.34], [5.75, 2.952, 16.916], [6.728, 1.001, 6.657], [0.624, 3.317, 6.404], [3.242, 10.152, 13.002], [7.502, 7.22, 9.962], [9.14, 9.198, 10.038], [6.477, 1.127, 8.285], [5.676, 0.263, 9.417], [9.879, 2.795, 12.899], [6.667, 9.899, 10.389], [6.258, 4.87, 12.185], [6.797, 8.0, 7.674], [1.21, 3.482, 9.438], [1.538, 8.068, 6.086], [9.853, 0.628, 8.354], [2.889, 5.972, 6.415], [6.051, 10.086, 6.233], [6.317, 5.747, 13.547], [9.793, 0.999, 10.961], [4.785, 4.361, 5.51], [3.047, 2.697, 11.944], [1.984, 4.847, 9.818], [3.103, 1.575, 10.814], [10.112, 10.443, 9.782], [9.567, 6.902, 5.866], [10.428, 3.409, 10.401], [3.317, 1.427, 15.332], [7.781, 8.695, 10.72], [9.976, 4.324, 5.834], [4.895, 9.647, 8.554], [7.15, 6.618, 8.467], [6.222, 2.207, 5.673], [3.369, 6.031, 11.701], [1.298, 7.32, 10.605], [7.487, 4.775, 5.401], [0.604, 3.731, 7.958], [3.409, 4.463, 6.393], [5.507, 8.925, 7.236], [6.265, 3.812, 5.959], [6.405, 3.471, 11.387], [5.409, 5.165, 14.782], [0.049, 7.833, 8.256], [7.073, 0.744, 14.198], [2.859, 7.511, 6.854], [0.877, 5.325, 12.182], [9.984, 9.557, 6.255], [4.678, 1.934, 14.612], [9.77, 0.587, 6.747], [8.979, 3.173, 22.515], [1.986, 8.424, 22.522], [7.229, 9.837, 23.001], [3.729, 0.778, 24.53], [1.813, 6.746, 20.031], [7.546, 5.699, 19.175], [5.543, 8.908, 20.208], [5.481, 1.924, 24.103], [0.272, 4.24, 20.921], [6.91, 7.535, 19.758], [3.735, 8.469, 24.481], [0.364, 8.337, 16.999], [2.565, 5.595, 14.565], [1.982, 5.702, 22.713], [7.232, 6.028, 24.525], [6.61, 2.026, 19.484], [7.231, 4.587, 22.999], [1.982, 3.174, 22.518], [10.478, 4.657, 14.901], [5.484, 3.171, 22.516], [3.73, 9.836, 23.004], [7.256, 4.375, 20.832], [8.981, 8.422, 22.519], [5.27, 1.455, 18.082], [0.233, 6.028, 24.527], [5.48, 0.45, 22.715], [7.232, 0.779, 24.525], [1.903, 4.406, 18.731], [3.669, 7.202, 14.601], [3.717, 4.479, 20.868], [8.98, 1.925, 24.1], [3.732, 3.219, 24.475], [9.825, 8.451, 15.392], [1.983, 7.173, 24.105], [1.982, 0.451, 22.714], [0.231, 0.779, 24.528], [3.733, 6.026, 24.526], [5.349, 9.937, 18.479], [3.722, 5.582, 17.209], [4.059, 2.32, 19.311], [0.231, 9.838, 23.003], [3.732, 4.587, 22.999], [8.88, 8.672, 20.198], [3.699, 9.67, 20.885], [5.47, 3.411, 20.423], [5.562, 4.88, 16.736], [4.071, 7.714, 19.099], [4.877, 8.014, 16.014], [2.339, 2.679, 15.597], [5.482, 7.174, 24.101], [1.981, 1.924, 24.103], [0.23, 8.47, 24.478], [3.464, 5.711, 19.21], [5.488, 4.962, 19.049], [3.773, 0.555, 16.681], [8.981, 0.448, 22.713], [2.014, 8.707, 20.291], [5.48, 8.422, 22.516], [3.745, 8.959, 17.31], [7.263, 9.83, 20.834], [5.482, 5.699, 22.71], [7.207, 5.774, 17.244], [7.229, 8.47, 24.475], [9.11, 4.387, 18.751], [7.231, 3.221, 24.477], [0.227, 9.482, 20.838], [0.228, 3.221, 24.474], [0.231, 4.589, 23.0], [8.982, 7.174, 24.104], [8.982, 5.701, 22.713], [9.254, 6.716, 20.026], [0.201, 5.493, 19.383], [1.608, 3.62, 13.348], [0.418, 6.436, 17.51], [8.874, 2.584, 20.222], [1.887, 2.58, 20.282], [1.644, 4.769, 16.403], [1.901, 9.246, 18.357], [9.991, 6.754, 13.613], [4.857, -0.074, 13.007], [5.486, 7.148, 13.318], [8.613, 3.578, 14.695], [4.62, 7.689, 11.236], [2.569, 0.41, 14.283], [7.45, 9.017, 14.465], [2.645, 0.174, 11.592], [9.504, 8.989, 18.385], [3.1, 8.544, 13.162], [2.328, 8.156, 16.018]]}, "notes_on_the_results": {"known_limit": "Where our DFT code holds a lanthanide's 4f shell in the core, it uses pslibrary's PAW files with an added f projector. That projector was set by agreement with VASP, so a repeat in VASP isn't wholly independent. "}, "run_times": ["melt and quench of 2 cells with the learned potential PET-MAD, 64 runs (161 atoms): 2,015 to 6,331 s each on 4 vCPUs (AMD EPYC, Intel Xeon).", "r²SCAN relaxation in our DFT code, 127 runs (161 atoms): 126 to 974 s each on 16 vCPUs (AMD EPYC, Intel Xeon).", "HSE06 single point in our DFT code, 4 runs (161 atoms): 677 to 1,255 s each on 16 vCPUs (AMD EPYC, Intel Xeon)."]}